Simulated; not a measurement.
{"formula": "Rb2TaSBr5", "space_group": "I4mm", "property": "refractive index and optical absorption", "method": {"name": "r²SCAN+rVV10 by independent particles, moved to HSE06's gap, without excitons, local fields, phonons or spin–orbit coupling", "program": "dft", "known_error": "In our tests on 54 crystals with direct gaps over 1.2 eV, it missed the refractive index measured below the gap by 3% on average, while Abbe numbers were about a quarter too high, and absorption near the edge was often only half the measured."}, "notes": ["The onsets share the error of HSE06's gap. We have no test on such crystals, and in our tests on other compounds of early transition metals HSE06 was usually wider than the measured gap, mostly an edge of absorption, by 0.4 to 1.0 eV.", "The remaining notes are on the crystal's structure and ground state.", "The gap of a halide in r²SCAN+rVV10 is typically 25 to 35% too narrow, by our tests."], "caution": "Some of these results are doubtful; see the notes after them.", "values": {"refractive_index_at_long_wavelengths": 2.03, "electronic_permittivity": 4.11, "refractive_index_at_589_nm": 2.13, "refractive_index_at_589_nm_by_polarisation": {"across c": 2.1, "along c": 2.2}, "birefringence_at_long_wavelengths": 0.082, "birefringence_at_589_nm": 0.095, "abbe_number": null, "onset_of_direct_absorption_at_1_per_μm_eV": 3.22, "onset_above_band_gap_eV": 0.53, "onset_of_direct_absorption_at_10_per_μm_eV": 3.69, "direct_absorption_at_589_nm_per_μm": 0, "efficiency_of_an_ideal_solar_cell_0.5_μm_thick_by_direct_absorption_percent": 3.0}, "structure": {"cell": {"a": 7.276, "c": 10.593}, "sites": [["Rb", "4b", 0, 0.5, 0], ["Ta", "2a", 0, 0, 0.2237], ["S", "2a", 0, 0, 0.0166], ["Br", "2a", 0, 0, 0.4861], ["Br", "8c", 0.2468, 0.2468, 0.2515]], "relaxed_in": "r²SCAN+rVV10", "starting_structure": "a calculated one from the Alexandria database"}, "ground_state": {"method": "r²SCAN+rVV10", "program": "dft", "energy_above_hull_meV_per_atom": 0, "magnetic_order": "none"}, "notes_on_the_results": {"notes": ["Every transition is moved up by 0.74 eV, which makes the least direct gap 2.69 eV, as in HSE06. That is also its band gap.", "The transition across r²SCAN+rVV10's least direct gap, at Γ, is weak: its Kane energy 2|p|²/m is 0.02 eV, as a mean over polarisations (0.03 across c and 0.00 along c). That is summed over the 2 transitions within about 0.03 eV of the lowest. The first transition at that point whose mean Kane energy is 1 eV or more lies 1.08 eV higher.", "Direct absorption that is under 1 per μm, but can still matter in a thick piece, begins at the least direct gap of 2.69 eV.", "Some polarisation reaches 1 per μm at 3.18 eV, and at 3.43 eV all of them do, a spread of 0.25 eV. By axis, it is first reached at 3.18 eV across c and 3.43 eV along c.", "Up to 10 eV, the mean ε₂, smoothed by 0.1 eV, has peaks of 5.9 at 4.2 eV, 3.8 at 6.6 eV and 4.9 at 9.0 eV.", "The mean index rises by 0.0989 from 656 to 486 nm, for an Abbe number of 11.5, which doesn't count, since the crystal absorbs at or near those wavelengths.", "Sunlight (AM1.5G) offers 4.1 mA/cm² above the band gap of 2.69 eV, of which a film 500 nm thick on a mirror, with no reflection at its front, absorbs 1.4. With only the radiative loss of a perfect absorber with that gap, a film's efficiency would be 3.0%.", "Spin–orbit coupling, which is left out, narrows the least direct gap by 0.09 eV, and may move the onsets by as much."]}, "run_times": {"this_property": ["HSE06 single point with band energies (9 atoms, 75 k-points, bands at 5 k-points): 13 s on 16 vCPUs (AMD EPYC).", "r²SCAN+rVV10 single point with independent-particle optics (9 atoms, 75 k-points, 91 bands, k·p interpolation between the k-points): 19 s on 4 vCPUs (AMD EPYC).", "r²SCAN+rVV10 single point with independent-particle optics (9 atoms, 75 k-points, 1 k-point for the optics, 23 empty bands): 18 s on 4 vCPUs (AMD EPYC).", "Together these used 5.9 vCPU-minutes."]}}